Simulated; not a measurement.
{"formula": "Sc5HfP6", "space_group": "C2/m", "property": "orbital make-up of the electronic states", "method": {"name": "r²SCAN, with Löwdin's projections of the states", "program": "our DFT code", "known_error": "In our tests on 61 crystals, our DFT code and VASP agreed within 0.05 eV on a centre and 1 point on a share nine times in ten, but another choice of orbitals often changes a share by 10 to 60% of itself, and typically moves a centre by 0.1 eV, or by 0.3 for an early metal's d and 0.7 for a metal's p."}, "notes": ["Our DFT code projects the states on free atoms' orbitals, made orthogonal by Löwdin's method, and our own script averages over energy, so counts and shares are approximate.", "A shell's centre is the mean energy of the middle 80% of its filled states, over all its element's atoms, and its marks are the means around their 10% and 90% points. Its count includes its share of the bonds, so a formally empty shell has one too.", "Energies are from the Fermi level, and states are counted down to −17 eV. A shell may have gaps between its marks, so its centre is a mean and needn't be a level. Weight in a distant band can pull a mark far out, and the centre too.", "Densities of states are of both spins, and are converged to about 5%, except beside narrow peaks and in dips. Those at the Fermi level are averaged over about 0.1 eV, so beside a steep edge they take in its tail.", "The rest of the states lies in shells that aren't named, such as most elements' outer s, or in no orbital, as between the atoms. Most metals' empty p shells aren't projected on, so their neighbours' counts and shares take in part of that weight.", "The d shell of Sc is wide enough to take in part of the neighbours' states, so its weight in the filled states and at the Fermi level can be too high.", "These states are calculated without spin–orbit coupling, which would split Hf 5d."], "values": {"filled_shells": {"Sc 3d": {"electrons_per_atom": 1.8, "centre_eV": null, "lower_mark_eV": null, "upper_mark_eV": -1.3}, "Hf 5d": {"electrons_per_atom": 2.9, "centre_eV": null, "lower_mark_eV": null, "upper_mark_eV": -1.6}, "P 3p": {"electrons_per_atom": 4.0, "centre_eV": -3.21, "lower_mark_eV": -4.8, "upper_mark_eV": -1.8}}, "states_at_the_fermi_level_per_eV_per_atom": 0.17, "mean_states_per_eV_per_atom_in_ranges_from_the_fermi_level": {"−1.5 to 0 eV": 0.13, "−0.3 to 0 eV": 0.14, "0 to 0.3 eV": 0.2, "0 to 1.5 eV": 0.4}, "shares_at_the_fermi_level_percent": {"Sc 3d": 59, "P 3p": 20, "Hf 5d": 15, "the rest": 6}, "states_at_the_fermi_level_per_eV_per_atom_of_its_element": {"Sc 3d": 0.23, "Hf 5d": 0.31, "P 3p": 0.065}}, "structure": {"cell": {"a": 6.487, "b": 11.233, "c": 6.488, "beta": 109.44}, "sites": [["Sc", "2a", 0, 0, 0], ["Sc", "4g", 0, 0.3326, 0], ["Sc", "4h", 0, 0.1665, 0.5], ["Hf", "2d", 0, 0.5, 0.5], ["P", "4i", 0.2522, 0, 0.7487], ["P", "8j", 0.2482, 0.3346, 0.7486]], "relaxed_in": "r²SCAN", "starting_structure": "a calculated one from the Alexandria database"}, "ground_state": {"method": "r²SCAN", "program": "our DFT code", "energy_above_hull_meV_per_atom": 0, "magnetic_order": "none"}, "notes_on_the_results": {"notes": ["Part of Sc 3d lies far down, among the s bands, which pull its lower mark down to −8.1 eV, and can pull its centre too, which comes out at −3.08 eV, so neither is given as a value.", "Part of Hf 5d lies far down, among the s bands, which pull its lower mark down to −9.6 eV, and can pull its centre too, which comes out at −3.90 eV, so neither is given as a value.", "Within 1.5 eV of the Fermi level the density of states, per eV and atom and averaged over about 0.1 eV, is highest (0.72) at the upper end of that range. Within 1.5 eV of the Fermi level it is lowest (0.10) at −0.70 eV."]}, "run_times": {"this_property": ["Our DFT code, r²SCAN single point with density of states (12 atoms, 294 k-points, 1,584-point k-mesh for the density of states): 45 s on 16 vCPUs (AMD EPYC)."]}}